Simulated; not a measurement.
{"formula": "Sc3Ag2Sn", "space_group": "Cmmm", "property": "orbital make-up of the electronic states", "method": {"name": "r²SCAN, with Löwdin's projections of the states", "program": "our DFT code", "known_error": "In our tests on 61 crystals, our DFT code and VASP agreed within 0.05 eV on a centre and 1 point on a share nine times in ten, but another choice of orbitals often changes a share by 10 to 60% of itself, and typically moves a centre by 0.1 eV, or by 0.3 for an early metal's d and 0.7 for a metal's p."}, "notes": ["Our DFT code projects the states on free atoms' orbitals, made orthogonal by Löwdin's method, and our own script averages over energy, so counts and shares are approximate.", "A shell's centre is the mean energy of the middle 80% of its filled states, over all its element's atoms, and its marks are the means around their 10% and 90% points. Its count includes its share of the bonds, so a formally empty shell has one too.", "Energies are from the Fermi level, and states are counted down to −12 eV, or −17 for Sc 3d, Sn 5s and Sn 5p. A shell may have gaps between its marks, so its centre is a mean and needn't be a level. Weight in a distant band can pull a mark far out, and the centre too.", "Densities of states are of both spins, and are converged to about 5%, except beside narrow peaks and in dips. Those at the Fermi level are averaged over about 0.1 eV, so beside a steep edge they take in its tail.", "The rest of the states lies in shells that aren't named, such as most elements' outer s, or in no orbital, as between the atoms. Most metals' empty p shells aren't projected on, so their neighbours' counts and shares take in part of that weight.", "The d shell of Sc is wide enough to take in part of the neighbours' states, so its weight in the filled states and at the Fermi level can be too high.", "These states are calculated without spin–orbit coupling, which would split Sn 5p."], "structure": {"cell": {"a": 4.742, "b": 14.336, "c": 3.682}, "sites": [["Sc", "2a", 0, 0, 0], ["Sc", "4i", 0, 0.3297, 0], ["Ag", "4j", 0, 0.1697, 0.5], ["Sn", "2c", 0.5, 0, 0.5]], "relaxed_in": "r²SCAN", "starting_structure": "a calculated one from the Alexandria database"}, "values": {"filled_shells": {"Sc 3d": {"electrons_per_atom": 1.9, "centre_eV": -1.81, "lower_mark_eV": -5.3, "upper_mark_eV": -0.2}, "Ag 4d": {"electrons_per_atom": 9.7, "centre_eV": -5.28, "lower_mark_eV": -5.7, "upper_mark_eV": -4.6}, "Sn 5s": {"electrons_per_atom": 1.5, "centre_eV": -7.95, "lower_mark_eV": -9.1, "upper_mark_eV": -4.0}, "Sn 5p": {"electrons_per_atom": 3.4, "centre_eV": -2.79, "lower_mark_eV": -5.3, "upper_mark_eV": -1.0}}, "states_at_the_fermi_level_per_eV_per_atom": 0.81, "mean_states_per_eV_per_atom_in_ranges_from_the_fermi_level": {"−1.5 to 0 eV": 0.55, "−0.3 to 0 eV": 0.69, "0 to 0.3 eV": 1.11, "0 to 1.5 eV": 1.11}, "shares_at_the_fermi_level_percent": {"Sc 3d": 75, "Sn 5p": 5, "Ag 4d": 4, "the rest": 16}, "states_at_the_fermi_level_per_eV_per_atom_of_its_element": {"Sc 3d": 1.21, "Ag 4d": 0.085, "Sn 5s": 0.015, "Sn 5p": 0.23}}, "ground_state": {"method": "r²SCAN", "program": "our DFT code", "energy_above_hull_meV_per_atom": 93, "magnetic_order": "none"}, "notes_on_the_results": {"notes": ["Within 1.5 eV of the Fermi level the density of states, per eV and atom and averaged over about 0.1 eV, is highest (1.50) at the upper end of that range. Within 1.5 eV of the Fermi level it is lowest (0.42) at −0.80 eV."]}, "run_times": {"this_property": ["Our DFT code, r²SCAN single point with density of states (6 atoms, 640 k-points, 4,050-point k-mesh for the density of states): 19 s on 16 vCPUs (AMD EPYC)."]}}